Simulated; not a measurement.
{"formula": "NH4AlF4", "space_group": "P4_2/mbc", "property": "relaxed structure and formation energy", "method": {"name": "r²SCAN+rVV10", "program": "dft", "known_error": "On layered crystals in our tests, it missed measured formation enthalpies by 0.08 eV per atom and volumes by 1.9% on average; but in 131 F-rich crystals, r²SCAN+rVV10, mostly without a U, made every volume smaller than the measured one, by 6% on average. Its competing phases and elements may have used one too. Put on one zero, their energies agreed within 0.13 meV per atom in nine of ten, but about one magnetic run in fifty ended in another state."}, "notes": ["A learned potential took the relaxation's first steps, and DFT finished it. No distortion of lower symmetry was looked for, except any that an order of spins or orbitals brings, so the crystal may be unstable against one.", "The hull is built from a list of measured and predicted phases of these elements, in the same method. Most of those were relaxed by a learned potential and then loosely by DFT, which in a few left the potential's cell as it was.", "The formation energy leaves out zero-point energy, which matters with so much hydrogen, and in our tests those of compounds rich in N–H bonds lay 0.06 to 0.19 eV per atom below their measured enthalpies.", "A label such as F1 counts that element's sites, in the structure's order.", "Our list of phases has no other structure of this formula, so none was compared.", "The gap in r²SCAN+rVV10 is typically 20 to 30% too narrow, by our tests."], "structure": {"cell": {"a": 5.016, "c": 12.609}, "sites": [["N", "4b", 0, 0, 0.25], ["H", "16i", 0.0013, 0.1684, 0.2033], ["Al", "4c", 0, 0.5, 0], ["F", "8f", 0, 0.5, 0.1407], ["F", "8h", 0.1958, 0.1962, 0]], "relaxed_in": "r²SCAN+rVV10", "before_relaxation": {"source": "a measured one from the Crystallography Open Database", "space_group": "P4_2/mbc", "cell": {"a": 5.056, "c": 12.711}, "sites": [["N", "4b", 0, 0, 0.25], ["H", "16i", 0.0017, 0.169, 0.203], ["Al", "4c", 0, 0.5, 0], ["F", "8f", 0, 0.5, 0.1394], ["F", "8h", 0.2043, 0.202, 0]]}}, "values": {"formation_energy_eV_per_atom": -2.181, "energy_above_hull_meV_per_atom": 0, "cohesive_energy_eV_per_atom": 4.32, "band_gap_eV": 7.9, "gap_is_direct": true, "least_direct_gap_eV": 7.9, "density_g_per_cm3": 2.53, "volume_Å3_per_atom": 7.93, "magnetic_order": "none", "dimensions_of_bonding": 2, "is_polar": false, "nearest_neighbours_Å": {"N–H": 1.03, "Al–F": 1.77}, "neighbours": {"N": "4 H at 1.03 Å", "H": "1 N at 1.03 Å, facing 1 F at 1.84 Å (N–H···F 171°)", "Al": "6 F (2 at 1.77, 2 at 1.81 and 2 at 1.82 Å) [AlF₆ octahedron]", "F1": "1 Al at 1.77 Å", "F2": "2 Al at 1.81 and 1.82 Å (156° apart)"}, "shortest_distances_of_other_pairs_Å": {"Al–Al": 3.55}, "lowest_mixture_of_other_formulas": [{"formula": "(NH4)3AlF6", "space_group": "Aea2", "share_of_atoms": 0.733, "formation_energy_eV_per_atom": -1.505, "structure_is_from": "the Materials Project"}, {"formula": "AlF3", "space_group": "R-3c", "share_of_atoms": 0.267, "formation_energy_eV_per_atom": -3.908, "structure_is_from": "the Materials Project"}], "energy_above_that_mixture_meV_per_atom": -36}, "measured": ["Measured at an unlisted temperature: a = 5.056 Å and c = 12.711 Å (Bulou et al., Materials Research Bulletin, 1982; COD 1000183). The relaxed volume is 2.4% smaller. In the measured cell, the relaxed fractional coordinates put every atom within 0.06 Å of its measured place.", "Measured: volume 8.12 Å³/atom (diffraction)."], "notes_on_the_results": {"notes": ["Through its 6 F, Al shares corners with 4 Al (Al–F–Al 156°). That count leaves out N.", "The strongest bonds, judged by their lengths, form layers and separate NH₄ groups, and the shortest contact between those is H–F at 1.84 Å. Between atoms other than H it is F–F at 2.76 Å.", "The formation energy is relative to N₂ molecules, H₂ molecules, fcc Al and F₂ molecules.", "The relaxed crystal is itself among the listed phases, one from the Materials Project, and the Materials Project or the COD lists a sample in its space group.", "No moments survive from a start with parallel spins.", "The band gap is direct, at Γ."]}, "run_times": {"relaxation_and_ground_state": ["The learned potential PET-MAD, first guess at the structure, which DFT may not use (40 atoms): 13 s on 4 vCPUs (AMD EPYC).", "r²SCAN+rVV10 single point (40 atoms, 32 k-points, spin-polarised): 7 s on 16 vCPUs (AMD EPYC).", "r²SCAN+rVV10 relaxation, 2 runs (40 atoms): 11 s (128 k-points, 2 steps) and 12 s (32 k-points, 8 steps) on 16 vCPUs (AMD EPYC).", "r²SCAN+rVV10 single point with band energies (40 atoms, 32 k-points, bands at 43 k-points): 12 s on 16 vCPUs (AMD EPYC).", "r²SCAN+rVV10 single point with band energies (40 atoms, 32 k-points, bands at 3 k-points): 10 s on 4 vCPUs (AMD EPYC).", "Together these used 13 vCPU-minutes."]}}